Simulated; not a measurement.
{"material": "amorphous SiO₂/largely crystalline HfO₂ with an oxide layer of Na", "family": "dipole layers between amorphous silica and largely crystalline hafnia", "design": {"dopant": "Na", "codopant": null, "share": 50}, "added_cations_1e14_per_cm2": {"Na": 7.26}, "method": "Learned potentials made this structure. NEP89 quenched the two films, and PET-MAD relaxed them, and then, with every mass set to 25 u, melted the middle of the stack at 5000 K, held it at 3200 K for 4.5 ps, cooled it to 1400 K in 9 ps and then to 100 K, and relaxed it. r²SCAN at 500 eV (PAW, Γ point, dipole correction) then relaxed it for up to 12 steps, towards 0.12 eV/Å. Atoms tagged 0 stayed where the potentials put them, and those tagged 2 moved as one body. The undoped stacks' and crystalline oxides' values were calculated beforehand in the DFT code, with the same PAW files. A threshold shift is the vacuum step of a blank, which is the same stack with a layer of HfO₂, less this stack's.", "check_against_measurements": "This method missed its check: for six elements, differences between mean shifts were 0.32 V off, where 0.25 was allowed and predicting no change gives 0.44. That supports a large change's direction, and not its size. The other quantities are unchecked. No measured shift was compared for Na.", "limits": "There is no silicon channel, gate metal or fixed charge, and the layer was put at the interface by hand. The potentials have no explicit long-range electrostatics. PET-MAD's energies favour large dipoles more than r²SCAN's do, so it probably exaggerates differences between layers. The slab's free faces can set its gap. The melt's height is fixed by an assumed volume for each oxide, which the added thickness mostly repeats.", "note": "This is one small glass. Its step scatters from glass to glass by 0.6 to 1.2 V, depending on the layer, so only the mean of many is a prediction. A state's shares are as the DFT code divides it among the atoms, and another division would give other shares.", "zero_of_the_shifts": "The blank only adds HfO₂ to HfO₂, which should shift nothing, yet its vacuum step lies 0.26 ± 0.05 V from that of the stack with no layer, for an unknown cause. So the zero of these shifts is unsure by about that much, and those from the blank were mostly more negative than the measured ones.", "threshold_shift_of_all_cells_V": {"mean": -1.595, "standard_error": 0.097, "cells": 127, "mean_from_the_stack_with_no_layer": -1.33}, "r2SCAN": {"vacuum_step_hafnia_less_silica_eV": 1.2, "slab_gap_eV": 2.782, "highest_filled_state_shares": {"Si": 0.0, "O": 0.91, "Hf": 0.05, "Na": 0.04}, "lowest_empty_state_shares": {"Si": 0.28, "O": 0.66, "Hf": 0.0, "Na": 0.05}, "threshold_shift_V": -2.727, "largest_force_left_eV_per_angstrom": 0.69, "dopants": {"Na": {"effective_coordination_number": 3.69, "oxygen_bond_angstrom": 2.348, "share_of_its_oxygens_on_Si": 0.67, "share_of_its_oxygens_on_Hf": 0.5}}, "Si_O_Si_bridges": 41, "oxygens_on_one_Si": 14, "O_O_bonds": 0}, "structure_from_the_learned_potentials": {"cell_angstrom": [10.5, 10.5, 28.0], "elements": "Si O O O O O O O O O Si O Si O O Si Si Si O O O O Si O O O O O Si O O Si O O O Si Si O O O O O O O O Si O Si O O Si Si Si O Si Si Si Si O O Si O O Si O O O Si O O Si O O O Hf Hf Hf O O Hf Hf O O O O Hf O O O Hf O O Hf O O O Hf O O Hf Hf Hf O Hf O O O O Hf O Hf O O O Hf Hf O O O O Hf O Hf O Hf O O O O Hf O O O O O O O Hf O O O O Hf Hf Na Na Na O O O O Na Na Na Na Na", "tags": "101111111000101100001001001001001111110001001000101111111000110011000111211211111111222211121212121221211221222221112122212122121222112111211222111111111111", "positions_angstrom": [[6.16, 4.319, 11.145], [1.604, 3.578, 8.556], [8.911, 1.671, 9.555], [9.64, 4.132, 9.57], [7.188, 5.39, 11.831], [8.353, 9.648, 9.716], [5.283, 0.782, 12.895], [4.923, 5.259, 10.668], [5.921, 9.618, 10.468], [5.848, 6.997, 8.918], [1.526, 3.075, 7.022], [8.261, 9.441, 5.291], [8.58, 3.101, 10.236], [1.726, 1.472, 6.957], [9.654, 6.528, 11.971], [9.409, 7.675, 15.386], [8.939, 3.014, 5.937], [4.393, 4.19, 6.964], [9.164, 0.213, 7.414], [5.529, 4.785, 5.906], [4.758, 1.39, 10.244], [5.599, 0.946, 6.12], [9.341, 0.075, 5.797], [0.509, 1.023, 12.484], [7.541, 5.536, 7.476], [2.897, 3.779, 6.359], [1.348, 4.212, 17.202], [0.413, 10.182, 5.535], [8.28, 0.438, 8.735], [10.418, 8.993, 15.327], [4.138, 5.215, 8.197], [7.196, 8.347, 5.924], [1.157, 5.711, 10.003], [7.458, 7.999, 11.665], [1.287, 0.641, 10.016], [1.513, 1.623, 11.363], [1.829, 9.687, 9.489], [5.363, 3.258, 12.067], [1.435, 9.415, 7.775], [3.192, 10.084, 5.887], [8.231, 4.339, 5.234], [8.747, 2.97, 11.834], [5.116, 2.912, 7.66], [6.744, 0.899, 8.45], [8.372, 6.706, 9.665], [7.1, 5.345, 5.916], [7.702, 2.66, 6.961], [7.386, 6.855, 8.419], [3.301, 9.673, 10.144], [7.171, 6.848, 5.236], [0.749, 4.174, 9.799], [4.549, 6.172, 9.397], [4.636, 1.748, 11.866], [7.044, 3.604, 9.97], [4.709, 10.363, 9.721], [8.229, 6.586, 11.361], [7.399, 9.505, 11.107], [1.708, 10.411, 6.518], [7.702, 8.119, 7.453], [9.097, 1.572, 5.146], [4.775, 2.47, 18.273], [2.984, 1.808, 11.997], [4.488, 10.1, 8.116], [6.295, 1.896, 7.258], [1.122, 8.365, 10.17], [1.068, 3.167, 11.028], [5.653, 8.899, 5.941], [4.717, 10.113, 6.507], [10.487, 3.394, 6.448], [2.19, 6.796, 12.243], [1.948, 6.968, 10.704], [3.325, 7.094, 9.808], [4.656, 5.958, 22.854], [1.203, 5.918, 19.212], [9.178, 1.506, 13.058], [6.094, 9.461, 21.327], [10.354, 2.417, 17.475], [9.371, 4.171, 17.175], [3.617, 6.136, 18.32], [7.827, 0.603, 18.642], [2.453, 7.71, 18.798], [3.543, 2.491, 19.354], [6.218, 2.471, 19.03], [4.504, 9.379, 15.596], [2.214, 5.96, 22.803], [0.844, 2.46, 21.322], [9.906, 9.46, 22.854], [4.98, 0.711, 21.036], [1.337, 0.648, 17.12], [5.295, 5.779, 17.024], [4.842, 6.05, 15.222], [10.228, 7.71, 21.039], [5.255, 9.589, 17.321], [4.981, 7.709, 21.041], [1.217, 7.707, 17.282], [10.23, 4.211, 21.038], [10.419, 9.497, 17.419], [2.214, 2.46, 22.795], [6.729, 0.388, 17.018], [8.76, 4.208, 22.431], [6.097, 2.46, 21.332], [7.831, 4.31, 18.649], [9.906, 5.959, 22.854], [7.648, 7.676, 18.715], [6.195, 7.698, 17.251], [4.98, 4.208, 21.04], [2.255, 0.707, 20.84], [9.065, 7.721, 17.035], [0.845, 5.96, 21.328], [2.214, 9.463, 22.801], [3.508, 4.207, 22.428], [7.465, 2.462, 22.81], [7.508, 4.205, 20.847], [9.284, 2.314, 14.751], [2.596, 4.315, 18.718], [10.488, 5.874, 17.427], [7.507, 0.715, 20.847], [1.055, 2.387, 19.126], [7.507, 7.709, 20.846], [4.655, 9.459, 22.851], [3.508, 0.708, 22.426], [9.338, 0.696, 17.196], [6.094, 5.958, 21.33], [4.353, 3.845, 17.507], [3.509, 7.708, 22.429], [7.464, 9.463, 22.801], [6.409, 9.451, 19.234], [2.258, 4.211, 20.842], [1.135, 9.516, 19.191], [8.759, 7.709, 22.43], [9.908, 2.458, 22.851], [10.228, 0.709, 21.036], [8.978, 6.01, 18.86], [8.215, 7.742, 14.393], [4.655, 2.457, 22.854], [4.29, 1.107, 17.521], [8.081, 10.455, 12.217], [2.506, 0.678, 18.727], [7.465, 5.961, 22.803], [8.805, 2.453, 18.869], [6.42, 5.927, 19.206], [2.257, 7.709, 20.845], [0.845, 9.46, 21.326], [8.76, 0.709, 22.43], [9.724, 8.655, 12.829], [8.312, 4.399, 15.133], [4.0, 5.768, 13.186], [6.861, 4.57, 16.943], [8.929, 9.373, 18.877], [10.235, 6.231, 15.388], [3.597, 9.35, 18.559], [6.046, 7.964, 14.612], [2.34, 9.172, 15.136], [0.56, 5.605, 13.32], [5.427, 0.951, 15.009], [9.955, 8.107, 8.697]]}, "structure_after_r2SCAN": {"cell_angstrom": [10.5, 10.5, 28.0], "elements": "Si O O O O O O O O O Si O Si O O Si Si Si O O O O Si O O O O O Si O O Si O O O Si Si O O O O O O O O Si O Si O O Si Si Si O Si Si Si Si O O Si O O Si O O O Si O O Si O O O Hf Hf Hf O O Hf Hf O O O O Hf O O O Hf O O Hf O O O Hf O O Hf Hf Hf O Hf O O O O Hf O Hf O O O Hf Hf O O O O Hf O Hf O Hf O O O O Hf O O O O O O O Hf O O O O Hf Hf Na Na Na O O O O Na Na Na Na Na", "tags": "101111111000101100001001001001001111110001001000101111111000110011000111211211111111222211121212121221211221222221112122212122121222112111211222111111111111", "positions_angstrom": [[6.138, 4.255, 11.036], [1.604, 3.578, 8.556], [8.943, 1.633, 9.586], [9.599, 4.1, 9.511], [7.193, 5.28, 11.66], [8.344, 9.616, 9.671], [5.278, 0.711, 12.746], [4.878, 5.177, 10.604], [5.907, 9.598, 10.416], [5.848, 6.997, 8.918], [1.526, 3.075, 7.022], [8.261, 9.441, 5.291], [8.564, 3.073, 10.226], [1.726, 1.472, 6.957], [9.708, 6.502, 11.813], [8.891, 6.84, 14.766], [8.939, 3.014, 5.937], [4.393, 4.19, 6.964], [9.164, 0.213, 7.414], [5.529, 4.785, 5.906], [4.714, 1.394, 10.164], [5.599, 0.946, 6.12], [9.341, 0.075, 5.797], [0.517, 0.973, 12.344], [7.541, 5.536, 7.476], [2.897, 3.779, 6.359], [0.704, 3.507, 16.606], [0.413, 10.182, 5.535], [8.28, 0.438, 8.735], [9.751, 8.249, 14.722], [4.138, 5.215, 8.197], [7.196, 8.347, 5.924], [1.081, 5.757, 9.82], [7.417, 7.963, 11.602], [1.344, 0.694, 9.93], [1.519, 1.668, 11.29], [1.832, 9.692, 9.485], [5.356, 3.228, 12.009], [1.435, 9.415, 7.775], [3.192, 10.084, 5.887], [8.231, 4.339, 5.234], [8.757, 2.983, 11.832], [5.116, 2.912, 7.66], [6.744, 0.899, 8.45], [8.34, 6.678, 9.67], [7.1, 5.345, 5.916], [7.702, 2.66, 6.961], [7.386, 6.855, 8.419], [3.295, 9.648, 10.149], [7.171, 6.848, 5.236], [0.699, 4.2, 9.74], [4.542, 6.179, 9.394], [4.629, 1.733, 11.79], [7.01, 3.462, 9.901], [4.689, 10.349, 9.712], [8.198, 6.551, 11.42], [7.377, 9.446, 11.047], [1.708, 10.411, 6.518], [7.702, 8.119, 7.453], [9.097, 1.572, 5.146], [4.116, 1.738, 17.694], [2.979, 1.926, 11.931], [4.488, 10.1, 8.116], [6.295, 1.896, 7.258], [1.125, 8.387, 10.216], [1.047, 3.246, 11.02], [5.653, 8.899, 5.941], [4.717, 10.113, 6.507], [10.487, 3.394, 6.448], [2.059, 6.52, 12.195], [1.888, 6.915, 10.679], [3.298, 7.07, 9.827], [4.003, 5.225, 22.264], [0.552, 5.201, 18.629], [9.178, 1.367, 12.923], [5.442, 8.728, 20.738], [9.692, 1.719, 16.821], [8.692, 3.538, 16.64], [2.97, 5.398, 17.835], [7.2, -0.134, 18.031], [1.818, 7.008, 18.226], [2.929, 1.738, 18.813], [5.562, 1.758, 18.434], [3.935, 8.564, 15.027], [1.562, 5.227, 22.213], [0.192, 1.727, 20.732], [9.254, 8.726, 22.264], [4.327, -0.022, 20.446], [0.65, -0.027, 16.578], [4.6, 5.076, 16.564], [3.882, 5.519, 14.836], [9.576, 6.977, 20.45], [4.628, 8.85, 16.768], [4.328, 6.976, 20.451], [0.655, 6.991, 16.656], [9.578, 3.478, 20.448], [9.813, 8.8, 16.79], [1.562, 1.727, 22.206], [6.062, -0.314, 16.439], [8.108, 3.475, 21.841], [5.445, 1.726, 20.743], [7.173, 3.587, 18.057], [9.254, 5.226, 22.264], [7.046, 6.941, 18.136], [5.587, 6.96, 16.679], [4.327, 3.475, 20.45], [1.603, -0.026, 20.251], [8.473, 6.865, 16.401], [0.193, 5.227, 20.738], [1.562, 8.73, 22.211], [2.855, 3.474, 21.838], [6.812, 1.729, 22.22], [6.855, 3.472, 20.257], [9.313, 1.849, 14.692], [1.907, 3.534, 18.154], [9.86, 5.162, 16.905], [6.855, -0.018, 20.257], [0.458, 1.724, 18.533], [6.854, 6.976, 20.256], [4.003, 8.726, 22.262], [2.856, -0.025, 21.836], [8.676, -0.05, 16.576], [5.442, 5.225, 20.74], [3.672, 3.115, 16.946], [2.856, 6.975, 21.84], [6.812, 8.73, 22.211], [5.793, 8.72, 18.639], [1.605, 3.478, 20.252], [0.49, 8.779, 18.588], [8.107, 6.976, 21.84], [9.256, 1.725, 22.261], [9.576, -0.024, 20.446], [8.325, 5.303, 18.353], [7.645, 6.574, 13.808], [4.003, 1.724, 22.265], [3.616, 0.398, 16.906], [8.099, 10.362, 12.153], [1.848, -0.033, 18.146], [6.812, 5.228, 22.213], [8.142, 1.725, 18.23], [5.748, 5.188, 18.606], [1.605, 6.976, 20.256], [0.192, 8.727, 20.736], [8.108, -0.024, 21.841], [10.044, 8.615, 12.556], [7.659, 4.182, 14.635], [3.61, 4.844, 12.75], [6.175, 3.891, 16.336], [8.312, 8.607, 18.216], [9.848, 5.484, 14.808], [2.972, 8.632, 17.998], [5.526, 7.189, 14.217], [2.217, 7.011, 14.598], [0.28, 4.868, 12.857], [4.397, 0.283, 14.645], [10.012, 7.91, 8.764]]}, "run_times": ["melt and quench of 2 cells with the learned potential PET-MAD, 64 runs (156 atoms): 2,113 to 5,849 s each on 4 vCPUs (AMD EPYC, Intel Xeon).", "r²SCAN relaxation, 127 runs (156 atoms): 108 to 734 s each on 16 vCPUs (AMD EPYC, Intel Xeon).", "HSE06 single point, 4 runs (156 atoms): 373 to 751 s each on 16 vCPUs (AMD EPYC, Intel Xeon)."]}